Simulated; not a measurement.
{"series": "Reduction of Co(III) with 1 × L, at a net charge of +3, to Co(II), with no proton", "what_changes": "the ligand L", "about": "These values are gathered from the members' own records, and the series may have further members that aren't given here. A pair of members is compared in the methods that have both. The methods disagree on it if two put it in opposite orders, each by more than any stated margin, and it's otherwise too close to tell if one is within that margin. Signs are counted likewise. A percentage is null where the mean size is within the margin. Agreement between methods doesn't show that they're right.", "quantities": [{"quantity": "standard potential against the hydrogen electrode, in V, with 12 outer waters", "methods_and_checks": ["Single points in def2-TZVPD and SMD water, with any CCSD(T) in a local approximation (DLPNO) and near its basis limit, on B3LYP-D4's structures and vibrations of the lowest forms that a learned potential proposed, at 25 °C. Any CCSD(T) has ωB97M-V's outer waters. All methods share their arrangements, which scatter by about 6 kJ/mol a solute, so small differences between members may be chance. Against 76 potentials that were measured, or follow from measured constants, ωB97M-V's values with 12 outer waters were 0.20 V off on average (34% of their mean size), with a mean error of +0.12. The other methods' average misses were: PBE0-D3(BJ) 0.19, r²SCAN-D4 0.31, CCSD(T) 0.08 (on 12). Between like-charged cases that differ only in the ion or the ligand, the 104 changes were off by 35% of their measured mean size, and 96% of the 83 of 0.2 V or more had the right sign. Within one oxidation state, the 46 changes were off by 14% of their measured mean size, and 100% of the 35 of 0.2 V or more had the right sign. The check of ωB97M-V, whose marks were 0.3 V, 50% and 85%, was passed."], "members": [{"member": "1,2,4-triazole", "note": "[Co(C₂H₃N₃)(H₂O)₅]³⁺ + e⁻ ⇌ [Co(C₂H₃N₃)(H₂O)₅]²⁺.", "ωB97M-V": 1.64, "PBE0-D3(BJ)": 1.83, "r²SCAN-D4": 0.88}, {"member": "ammonia", "note": "[Co(NH₃)(H₂O)₅]³⁺ + e⁻ ⇌ [Co(NH₃)(H₂O)₅]²⁺.", "ωB97M-V": 1.64, "PBE0-D3(BJ)": 1.85, "r²SCAN-D4": 0.94}, {"member": "benzotriazole", "note": "[Co(C₆H₅N₃)(H₂O)₅]³⁺ + e⁻ ⇌ [Co(C₆H₅N₃)(H₂O)₅]²⁺.", "ωB97M-V": 1.77, "PBE0-D3(BJ)": 1.94, "r²SCAN-D4": 0.99}, {"member": "ethanolamine", "note": "[Co(C₂H₇NO)(H₂O)₄]³⁺ + e⁻ ⇌ [Co(C₂H₇NO)(H₂O)₄]²⁺.", "ωB97M-V": 1.43, "PBE0-D3(BJ)": 1.62, "r²SCAN-D4": 0.68}, {"member": "ethylenediamine", "note": "[Co(C₂H₈N₂)(H₂O)₄]³⁺ + e⁻ ⇌ [Co(C₂H₈N₂)(H₂O)₄]²⁺.", "ωB97M-V": 1.16, "PBE0-D3(BJ)": 1.38, "r²SCAN-D4": 0.43}, {"member": "imidazole", "note": "[Co(C₃H₄N₂)(H₂O)₅]³⁺ + e⁻ ⇌ [Co(C₃H₄N₂)(H₂O)₅]²⁺. Its record lists a doubt.", "ωB97M-V": 1.46, "PBE0-D3(BJ)": 1.71, "r²SCAN-D4": 0.74}, {"member": "pyrazole", "note": "[Co(C₃H₄N₂)(H₂O)₅]³⁺ + e⁻ ⇌ [Co(C₃H₄N₂)(H₂O)₅]²⁺.", "ωB97M-V": 1.68, "PBE0-D3(BJ)": 1.9, "r²SCAN-D4": 0.95}], "agreement": {"margin": 0.05, "all methods": {"on_each_member's_sign": {"agree": 7, "disagree": 0}, "on_each_pair's_order": {"agree": 15, "disagree": 0, "too_close_to_tell": 6}}, "PBE0-D3(BJ) against ωB97M-V": {"on_each_member's_sign": {"agree": 7, "disagree": 0}, "on_each_pair's_order": {"agree": 16, "disagree": 0, "too_close_to_tell": 5}, "mean_difference": 0.207, "mean_absolute_difference_as_percent_of_the_mean_size": 13.5, "mean_absolute_difference_in_changes_between_members_as_percent_of_their_mean_size": 13.1}, "r²SCAN-D4 against ωB97M-V": {"on_each_member's_sign": {"agree": 7, "disagree": 0}, "on_each_pair's_order": {"agree": 15, "disagree": 0, "too_close_to_tell": 6}, "mean_difference": -0.739, "mean_absolute_difference_as_percent_of_the_mean_size": 48.0, "mean_absolute_difference_in_changes_between_members_as_percent_of_their_mean_size": 13.5}}}, {"quantity": "standard potential against the hydrogen electrode, in V, with no outer waters", "methods_and_checks": ["Single points in def2-TZVPD and SMD water, with any CCSD(T) in a local approximation (DLPNO) and near its basis limit, on B3LYP-D4's structures and vibrations of the lowest forms that a learned potential proposed, at 25 °C. Each species' form was chosen by ωB97M-V, allowing for outer waters, and so needn't be its lowest without them, or in another method. Against 76 potentials that were measured, or follow from measured constants, ωB97M-V's values with no outer waters were 0.47 V off on average (83% of their mean size), with a mean error of +0.43. The other methods' average misses were: PBE0-D3(BJ) 0.36, r²SCAN-D4 0.27, LC-ωPBE-D3(BJ) 0.44, CCSD(T) 0.29 (on 12). Between like-charged cases that differ only in the ion or the ligand, the 104 changes were off by 29% of their measured mean size, and 99% of the 83 of 0.2 V or more had the right sign. Within one oxidation state, the 46 changes were off by 18% of their measured mean size, and 100% of the 35 of 0.2 V or more had the right sign. The check of ωB97M-V, whose marks were 0.3 V, 50% and 85%, was missed."], "members": [{"member": "1,2,4-triazole", "note": "[Co(C₂H₃N₃)(H₂O)₅]³⁺ + e⁻ ⇌ [Co(C₂H₃N₃)(H₂O)₅]²⁺.", "ωB97M-V": 2.59, "PBE0-D3(BJ)": 2.58, "r²SCAN-D4": 1.72, "LC-ωPBE-D3(BJ)": 2.38}, {"member": "ammonia", "note": "[Co(NH₃)(H₂O)₅]³⁺ + e⁻ ⇌ [Co(NH₃)(H₂O)₅]²⁺.", "ωB97M-V": 2.48, "PBE0-D3(BJ)": 2.5, "r²SCAN-D4": 1.66, "LC-ωPBE-D3(BJ)": 2.3}, {"member": "benzotriazole", "note": "[Co(C₆H₅N₃)(H₂O)₅]³⁺ + e⁻ ⇌ [Co(C₆H₅N₃)(H₂O)₅]²⁺.", "ωB97M-V": 2.61, "PBE0-D3(BJ)": 2.62, "r²SCAN-D4": 1.75, "LC-ωPBE-D3(BJ)": 2.41}, {"member": "ethanolamine", "note": "[Co(C₂H₇NO)(H₂O)₄]³⁺ + e⁻ ⇌ [Co(C₂H₇NO)(H₂O)₄]²⁺.", "ωB97M-V": 2.35, "PBE0-D3(BJ)": 2.35, "r²SCAN-D4": 1.49, "LC-ωPBE-D3(BJ)": 2.16}, {"member": "ethylenediamine", "note": "[Co(C₂H₈N₂)(H₂O)₄]³⁺ + e⁻ ⇌ [Co(C₂H₈N₂)(H₂O)₄]²⁺.", "ωB97M-V": 1.92, "PBE0-D3(BJ)": 1.9, "r²SCAN-D4": 1.05, "LC-ωPBE-D3(BJ)": 1.69}, {"member": "imidazole", "note": "[Co(C₃H₄N₂)(H₂O)₅]³⁺ + e⁻ ⇌ [Co(C₃H₄N₂)(H₂O)₅]²⁺. Its record lists a doubt.", "ωB97M-V": 2.5, "PBE0-D3(BJ)": 2.52, "r²SCAN-D4": 1.68, "LC-ωPBE-D3(BJ)": 2.31}, {"member": "pyrazole", "note": "[Co(C₃H₄N₂)(H₂O)₅]³⁺ + e⁻ ⇌ [Co(C₃H₄N₂)(H₂O)₅]²⁺.", "ωB97M-V": 2.63, "PBE0-D3(BJ)": 2.64, "r²SCAN-D4": 1.81, "LC-ωPBE-D3(BJ)": 2.44}], "agreement": {"margin": 0.05, "all methods": {"on_each_member's_sign": {"agree": 7, "disagree": 0}, "on_each_pair's_order": {"agree": 16, "disagree": 0, "too_close_to_tell": 5}}, "PBE0-D3(BJ) against ωB97M-V": {"on_each_member's_sign": {"agree": 7, "disagree": 0}, "on_each_pair's_order": {"agree": 17, "disagree": 0, "too_close_to_tell": 4}, "mean_difference": 0.00429, "mean_absolute_difference_as_percent_of_the_mean_size": 0.5, "mean_absolute_difference_in_changes_between_members_as_percent_of_their_mean_size": 6.9}, "r²SCAN-D4 against ωB97M-V": {"on_each_member's_sign": {"agree": 7, "disagree": 0}, "on_each_pair's_order": {"agree": 16, "disagree": 0, "too_close_to_tell": 5}, "mean_difference": -0.846, "mean_absolute_difference_as_percent_of_the_mean_size": 34.7, "mean_absolute_difference_in_changes_between_members_as_percent_of_their_mean_size": 10.5}, "LC-ωPBE-D3(BJ) against ωB97M-V": {"on_each_member's_sign": {"agree": 7, "disagree": 0}, "on_each_pair's_order": {"agree": 17, "disagree": 0, "too_close_to_tell": 4}, "mean_difference": -0.199, "mean_absolute_difference_as_percent_of_the_mean_size": 8.1, "mean_absolute_difference_in_changes_between_members_as_percent_of_their_mean_size": 7.2}}}]}